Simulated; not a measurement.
{"formula": "Li2ZrF6", "space_group": "P-31m", "property": "relaxed structure and ground state", "method": {"name": "PBE0", "program": "dft", "in_general": "The crystal is relaxed with density functional theory in a plane-wave PAW code, using PBE0, a hybrid functional with a quarter of exact exchange, with spin. DFT starts from a learned potential's guess (PET-MAD or PET-OMat) where that lies near the starting structure, and from the starting structure too where the guess goes far. A few collinear magnetic orders are tried wherever a moment survives, and the relaxation keeps the starting symmetry unless such an order lowers it. All this is at 0 K, for perfectly ordered crystals, without zero-point energy, spin–orbit coupling, a Hubbard U or long-range dispersion forces. Here r²SCAN relaxes each crystal first and searches its magnetic orders. PBE0 then relaxes it again on a coarser k-mesh, and its energy is corrected to the usual mesh by the change that r²SCAN shows between the two. In HSE06, where we tested it, that leaves an error of about 2 meV per atom in an insulator, and up to 20 in a metal. Where both functionals give a crystal no moments and a gap of over 0.15 eV, and r²SCAN shows that the coarser mesh displaces its structure, that is corrected in the same way."}, "structure": {"cell": {"a": 4.989, "c": 4.659}, "sites": [["Li", "2c", "1/3", "2/3", 0], ["Zr", "1b", 0, 0, 0.5], ["F", "6k", 0.3268, 0, 0.2444]], "relaxed_in": "PBE0", "starting_structure": "a measured one from the Crystallography Open Database", "before_relaxation": {"space_group": "P-31m", "cell": {"a": 4.973, "c": 4.658}, "sites": [["Li", "2c", "1/3", "2/3", 0], ["Zr", "1b", 0, 0, 0.5], ["F", "6k", 0.3276, 0, 0.245]]}}, "values": {"volume_Å3_per_atom": 11.16, "density_g_per_cm3": 3.62, "formation_energy_eV_per_atom": -3.591, "band_gap_eV": 9.94, "least_direct_gap_eV": 10.03, "magnetic_order": "none"}, "measured": ["Measured at an unlisted temperature: a = 4.973 Å and c = 4.658 Å (Brunton, Acta Crystallographica B 29, 2294, 1973; COD 2106851). The relaxed volume is 0.7% larger. In the measured cell, the relaxed fractional coordinates put every atom within 0.01 Å of its measured place."], "notes_on_the_results": {"notes": ["Relaxed Li₂ZrF₆: space group P-31m, 9 atoms in the primitive cell, 11.16 Å³ per atom, 3.62 g/cm³", "Neighbours: Li has 6 F at 2.03 Å [LiF₆ octahedron]. Zr has 6 F at 2.02 Å [ZrF₆ octahedron]. F has 1 Zr at 2.02 Å and 2 Li at 2.03 Å. The shortest Li–Li distance is 2.88 Å and Li–Zr 3.70 Å.", "Formation energy: −3.591 eV per atom, from bcc Li (space group Im-3m), hcp Zr (space group P6_3/mmc) and F₂ molecules.", "Magnetism: no moments.", "r²SCAN had relaxed the crystal to 10.95 Å³ per atom.", "Band gap (PBE0): 9.94 eV, indirect, from Γ to M. The least direct gap is 10.03 eV, at a point near k = (0.44, 0, 0). On this structure r²SCAN's gap is 7.60 eV, and its least direct gap is 7.67 eV. Here k is in the reciprocal axes of the conventional cell."]}, "run_times": {"this_calculation": ["r²SCAN single point, 4 runs (9 atoms): from 3 s (4×4×4 k-mesh) to 5 s (8×8×8 k-mesh) on 4 vCPUs (AMD EPYC), summing to 17 s.", "r²SCAN relaxation (9 atoms, 5×5×5 k-mesh, 5 steps): 5 s on 4 vCPUs (AMD EPYC).", "PBE0 relaxation (9 atoms, 4×4×4 k-mesh, 6 steps): 16 s on 16 vCPUs (AMD EPYC).", "r²SCAN single point with band energies, 3 runs (9 atoms, 96 k-points): from 4 s (bands at 46 k-points) to 5 s (bands at 106 k-points) on 4 vCPUs (AMD EPYC), summing to 13 s.", "PBE0 single point with band energies (9 atoms, 4×4×4 k-mesh, bands at 2 k-points): 5 s on 16 vCPUs (AMD EPYC).", "Together these used 7.9 vCPU-minutes."]}}